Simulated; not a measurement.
{"formula": "CsAlThS4", "space_group": "P2_1/m", "property": "spin–orbit splittings at the band edges", "method": {"name": "r²SCAN with spin–orbit coupling", "program": "dft", "known_error": "In our tests on 11 semiconductors with no atom heavier than tellurium, r²SCAN's split-off energies were typically 5% under the measured ones (in Carrier and Wei, arXiv:cond-mat/0403409), while its gaps are usually too narrow, and its spin splittings have had only one test against measurement (Sakano et al., arXiv:1205.3005)."}, "notes": ["The bands, and so the gap, were made self-consistent with spin–orbit coupling, with no atom moved.", "The crystal has an inversion, which with time reversal keeps every level twofold, so no band's spins are split.", "Coordinates of k are in the reciprocal axes of the conventional cell.", "The remaining notes are on the crystal's structure and ground state.", "The gap in r²SCAN+rVV10 is typically 20 to 30% too narrow, by our tests."], "values": {"r²SCAN_gap_without_the_coupling_eV": 2.79, "r²SCAN_gap_with_the_coupling_eV": 2.78, "valence_top_at": "Γ", "conduction_bottom_at": "near k = (0.44, 0, −0.12)", "valence_spin_splitting_meV": 0, "valence_spin_splitting_coefficient_α_eV_Å": 0, "conduction_spin_splitting_meV": 0, "conduction_spin_splitting_coefficient_α_eV_Å": 0}, "structure": {"cell": {"a": 6.553, "b": 6.673, "c": 9.432, "beta": 109.37}, "sites": [["Cs", "2e", 0.2381, 0.25, 0.4416], ["Al", "2e", 0.7167, 0.25, 0.8314], ["Th", "2e", 0.267, 0.25, 0.9493], ["S", "2e", 0.9155, 0.25, 0.6828], ["S", "2e", 0.9328, 0.25, 0.0713], ["S", "4f", 0.4842, 0.5061, 0.8026]], "relaxed_in": "r²SCAN+rVV10", "starting_structure": "a calculated one from the Alexandria database"}, "ground_state": {"method": "r²SCAN+rVV10", "program": "dft", "energy_above_hull_meV_per_atom": 40, "magnetic_order": "none"}, "notes_on_the_results": {"notes": ["Without the coupling, neither edge is a threefold level that lies clear of the other bands, so no split-off energy is given."]}, "run_times": {"this_property": ["r²SCAN single point, 2 runs (14 atoms): 10 s (24 k-points) and 26 s (96 k-points) on 4 vCPUs (Intel Xeon).", "r²SCAN single point with band energies, 2 runs (14 atoms, 24 k-points): 12 s (bands at 84 k-points) and 12 s (bands at 64 k-points) on 16 vCPUs (Intel Xeon).", "r²SCAN single point with band energies (14 atoms, 24 k-points, bands at 20 k-points): 20 s on 4 vCPUs (Intel Xeon).", "r²SCAN+SOC single point with band energies (14 atoms, 24 k-points, with a search for the band edges over many further k-points): 18 s on 16 vCPUs (Intel Xeon).", "Together these used 15 vCPU-minutes."]}}